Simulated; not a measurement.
{"formula": "Sr2AgZn7", "space_group": "P-4m2", "property": "relaxed structure and formation energy", "method": {"name": "r²SCAN", "program": "dft", "known_error": "On alloys and other crystals with few anions or none in our tests, it missed measured formation enthalpies by 0.05 eV per atom and volumes by 1.5% on average. Its competing phases and elements may have used any of our builds. Put on one zero, their energies agreed within 0.13 meV per atom in nine of ten, but about one magnetic run in fifty ended in another state."}, "notes": ["The hull is built from a list of measured and predicted phases of these elements, in the same method. Most of those were relaxed by a learned potential and then loosely by DFT, which in a few left the potential's cell as it was.", "In our tests the cohesive energies of 22 transition metals missed by 0.4 eV per atom on average, and a compound carries its elements' errors in proportion.", "The states at the Fermi level are averaged over about 0.1 eV.", "A label such as Zn1 counts that element's sites, in the structure's order.", "The formation energy is relative to fcc Sr (ferromagnetic in r²SCAN, unlike the real metal; the moments lower that metal by about 8 meV per Sr atom), fcc Ag and hcp Zn.", "Our list of phases has no other structure of this formula, so none was compared."], "values": {"formation_energy_eV_per_atom": -0.226, "energy_above_hull_meV_per_atom": 38, "cohesive_energy_eV_per_atom": 1.9, "band_gap_eV": 0.0, "states_at_fermi_level_per_eV_per_atom": 0.51, "unenhanced_sommerfeld_coefficient_mJ_per_K2_per_mol_of_atoms": 1.21, "density_g_per_cm3": 6.02, "volume_Å3_per_atom": 20.43, "magnetic_order": "none", "dimensions_of_bonding": 3, "is_polar": false, "nearest_neighbours_Å": {"Zn–Zn": 2.55, "Ag–Zn": 2.62, "Sr–Zn": 3.35}, "neighbours": {"Sr": "14 Zn (8 at 3.35, 4 at 3.41 and 2 at 3.48 Å) and 2 Ag at 3.48 Å", "Ag": "8 Zn (4 at 2.62 and 4 at 3.10 Å) and 4 Sr at 3.48 Å [distorted cuboctahedron]", "Zn1": "4 Zn at 2.62 Å, 4 Ag at 3.10 Å and 4 Sr at 3.48 Å [distorted cuboctahedron]", "Zn2 and Zn3": "8 Zn (4 at 2.56 and 4 at 3.10 Å) and 4 Sr at 3.41 Å [distorted cuboctahedron]", "Zn4": "5 Zn (1 at 2.55 and 4 at 2.56 Å) and 4 Sr at 3.35 Å", "Zn5": "3 Zn (1 at 2.55 and 2 at 2.62 Å), 2 Ag at 2.62 Å and 4 Sr at 3.35 Å"}, "lowest_mixture_of_other_formulas": [{"formula": "SrZn5", "space_group": "Pnma", "share_of_atoms": 0.84, "formation_energy_eV_per_atom": -0.26, "structure_is_from": "the Materials Project"}, {"formula": "SrAg2", "space_group": "Imma", "share_of_atoms": 0.12, "formation_energy_eV_per_atom": -0.287, "structure_is_from": "the Materials Project"}, {"formula": "SrAg", "space_group": "Pnma", "share_of_atoms": 0.04, "formation_energy_eV_per_atom": -0.289, "structure_is_from": "the Materials Project"}], "energy_above_that_mixture_meV_per_atom": 38}, "structure": {"cell": {"a": 4.382, "c": 10.637}, "sites": [["Sr", "2g", 0, 0.5, 0.2541], ["Ag", "1a", 0, 0, 0], ["Zn", "1b", 0.5, 0.5, 0], ["Zn", "1c", 0.5, 0.5, 0.5], ["Zn", "1d", 0, 0, 0.5], ["Zn", "2g", 0, 0.5, 0.6253], ["Zn", "2g", 0, 0.5, 0.8655]], "relaxed_in": "r²SCAN", "before_relaxation": {"source": "a calculated one from the Alexandria database", "space_group": "P-4m2", "cell": {"a": 4.272, "c": 11.551}, "sites": [["Sr", "2g", 0, 0.5, 0.2522], ["Ag", "1a", 0, 0, 0], ["Zn", "1b", 0.5, 0.5, 0], ["Zn", "1c", 0.5, 0.5, 0.5], ["Zn", "1d", 0, 0, 0.5], ["Zn", "2g", 0, 0.5, 0.6358], ["Zn", "2g", 0, 0.5, 0.861]]}}, "notes_on_the_results": {"notes": ["DFT reaches this structure both by itself and after a learned potential has taken the relaxation's first steps. No distortion of lower symmetry was looked for, except any that an order of spins or orbitals brings, so the crystal may be unstable against one.", "The relaxed crystal is itself among the listed phases, one from Alexandria.", "No lower state came from starting with parallel spins."]}, "run_times": {"relaxation_and_ground_state": ["The learned potential PET-MAD, first guess at the structure, which DFT may not use (10 atoms): 13 s on 4 vCPUs (Intel Xeon).", "r²SCAN single point, 6 runs (10 atoms): from 13 s (192 k-points, light settings) to 35 s (432 k-points) on 4 vCPUs (AMD EPYC), summing to 2.2 min.", "r²SCAN relaxation (10 atoms, 196 k-points, 6 steps): 12 s on 16 vCPUs (AMD EPYC).", "r²SCAN relaxation, 2 runs (10 atoms): 15 s (72 k-points, 3 steps) and 23 s (100 k-points, 6 steps) on 4 vCPUs (AMD EPYC).", "r²SCAN single point with band energies (10 atoms, 256 k-points, bands at 121 k-points): 15 s on 16 vCPUs (AMD EPYC).", "Together these used 19 vCPU-minutes."]}}